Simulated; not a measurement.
{"property": "formation energy and charge levels of a defect in a 2D semiconductor or insulator", "host": "monolayer SnS₂ (1T)", "formula": "SnS2", "defect": "the atoms of NH on a site of S", "symbol": "NH_S", "series": ["Groups on a site of S, in monolayer SnS₂, with what is put in changing", "Monolayers with NH on the site of an anion, with the host changing"], "method": "Plane-wave PAW DFT in our DFT code, on a free-standing monolayer that repeats only in its plane, with no symmetry and no vibrations. r²SCAN+rVV10 made 86 rough relaxations in a cell of 36 sites at one k-point, from different sites, remade bonds, random moves and net spins, and from the lowest neutral shapes among 120 relaxations in the learned potential PET-MAD and in another. r²SCAN+rVV10 relaxed the lowest few at each charge in the main cell of 108 sites at Γ, and HSE06, which has no dispersion here, relaxed the lowest few of those, and each charge's shape at the next. r²SCAN+rVV10 also tried HSE06's lowest. rev-vdW-DF2 relaxed only r²SCAN+rVV10's lowest, or failing that HSE06's. Each of these three functionals has its own lattice, which is held. Forces were brought under 0.025 eV/Å. The charges from −2 to +2 were tried. The screened hybrid is a single point on HSE06's structure. It is r²SCAN with a share of exact exchange that follows the sheet's calculated screening, from 13% at short range to 100% at long range. Spin–orbit coupling is only in the values that name it, which are single points with any moment along the normal. Each listed charge's lowest state in the main cell was tested by our DFT code's search for lower electronic states. A charged cell is corrected to a lone defect by our own form of the dielectric-slab correction (after Komsa and others, Phys. Rev. X 4, 031044), with r²SCAN+rVV10's static polarisabilities and the far atoms' potentials.", "lab_check_and_known_error": "This kind missed its lab check for levels, sites and ionisation energies, and passed it for the type of doping. The levels were measured by tunnelling in Mo and W dichalcogenides on substrates, while these sheets are free, and are themselves uncertain by 0.1 to 0.35 eV. With spin–orbit shifts added, HSE06's one-electron levels missed 21 measured depths by 0.30 eV on average (14% of the gap, against a mark of 10%), mostly by being shallower, and ordered 87% of clearly different pairs rightly. Its charge transition levels missed 12 by 0.29 eV (15%), the screened hybrid's by 0.27 (14%), and both ordered only 55% rightly. HSE06 had the measured type of doping in 24 of 26 cases, and the site, shape or spin in 10 of 14, some of them measured on thicker crystals, and two hosts' ionisation energies missed by 3% on average. Before doubtful measurements were set aside those were 25 of 29, 10 of 15 and, for three hosts, 6%. No formation energy was checked against a measurement. In r²SCAN+rVV10, and mostly in Mo and W dichalcogenides, a cell about twice as large moved formation energies and levels by 0.02 eV on average (under 1% of the mean energy or gap), though a shallow carrier's can move by 0.2. In that functional VASP repeated 49 formation energies to 0.02 eV on average (0.7% of their mean size), and 99 levels to under 0.01 eV (0.3% of the gap). In 59 cases from across this kind, a search with three times the starts found an HSE06 state that was over 0.1 eV lower (4% of a typical gap) at 10 of 195 charges, by up to 0.85 eV, though at none in a Mo or W dichalcogenide.", "definitions": "A defect counts as named while its guests stay near their sites and no other atom leaves its own by most of a bond. Other defects of the same atoms, such as swaps, weren't searched in full. Charge transition levels are thermodynamic, between the lowest shapes and spins found at each charge, and include the weakly screened energy of charging a sheet in vacuum. Of the band gaps, only the screened hybrid's and G₀W₀'s have that energy too, so a level just beyond another method's edge (a negative depth) can be inside a free sheet's gap. The screened hybrid's depths can be a few tenths of an eV too large, as its gap is mostly wider than G₀W₀'s and lacks spin–orbit coupling. A substrate or a dielectric would narrow the gap, and make donors and acceptors shallower. A carrier spreads over the cell if its mean weight on the outer half of the atoms is over 60% of that on all. A charge that is only such a carrier isn't counted, and a method that doesn't hold a charge has no value for its levels. A defect that is positive at mid-gap acts as a donor, and one that is negative as an acceptor, while a neutral one may still be a deep trap. There two charges are given where a level lies within 0.1 eV, and a neutral defect's spread carrier counts as given up. The screening length is 2π times the in-plane polarisability. One-electron levels are Kohn–Sham eigenvalues above that method's valence band, aligned by the far atoms with no charge correction. They're among the ten bands on either side of the last filled one, less those that spread over the cell. Without spin or spin–orbit coupling each holds two electrons. HSE06's solid reservoirs have r²SCAN+rVV10's cells, which are scaled to its own minimum unless they hold layers, chains or molecules. In a limit that is rich in one of the host's elements, the monolayer sets the other's, and no further compound is considered. A method in which the monolayer is unstable against its elements has no such limits. Heights count from the bent sheet, and nearest atoms are in Å from the defect's middle, with z along the normal. Moments are Hirshfeld's. A small v is a vacancy.", "notes": ["In HSE06 the level to the charge +1 lies well inside the valence band, and isn't listed.", "At the charge -1, r²SCAN+rVV10 didn't hold a further electron at the defect.", "At the charge -2, r²SCAN+rVV10 didn't hold a further electron at the defect.", "In HSE06 and the screened hybrid the charge +2 isn't listed as stable, since it's the lowest only at Fermi levels where the perfect sheet itself traps carriers, or within 0.05 eV of those."], "host_values": {"lattice_constants_Å": {"HSE06": [3.66], "r²SCAN+rVV10": [3.655], "rev-vdW-DF2": [3.683]}, "bonds_in_HSE06_Å": {"Sn–S": [2.56]}, "band_gap_eV": {"HSE06": 2.52, "screened hybrid": 3.58, "r²SCAN+rVV10": 1.95, "rev-vdW-DF2": 1.48, "r²SCAN+rVV10 with spin–orbit coupling": 1.96, "G₀W₀ from r²SCAN, on HSE06's structure": 3.38}, "valence_band_from_the_vacuum_eV": {"HSE06": -7.44, "screened hybrid": -8.03, "r²SCAN+rVV10": -7.11, "rev-vdW-DF2": -6.95, "r²SCAN+rVV10 with spin–orbit coupling": -7.11}, "static_screening_length_in_r²SCAN+rVV10_Å": 46.2, "carriers_trapped_by_the_perfect_sheet": {"about": "In the same cells and methods, the sheet with no defect was searched for a pair of holes or of electrons that traps itself, from joined atoms and broken bonds, and in HSE06 for a single carrier, from a few distortions. A positive depth means that they are lower trapped than in the band, and a negative one that the state is metastable. No barrier to trapping was calculated, and none of this was checked against a measurement.", "states": [{"carriers": "two holes", "structure_in_HSE06": "Of the host's atoms, these have drawn together: S–S from 3.66 to 2.11 Å. Of the host's atoms, these have drawn apart: S–Sn from 2.56 to 3.73 Å and S–Sn from 2.56 to 3.74 Å. The sheet bends by 0.2 Å across the cell.", "transition": "(+2/0)", "above_the_valence_band_eV": {"HSE06": 0.08, "screened hybrid": 0.51, "r²SCAN+rVV10": -0.37}}]}, "formation_energy_eV_per_formula_unit": {"HSE06": -1.36, "r²SCAN+rVV10": -1.38, "rev-vdW-DF2": -1.11}}, "formation_energy_when_neutral_eV": {"from N₂ gas, H₂ gas and α-S": {"HSE06": 0.45, "r²SCAN+rVV10": 0.25, "rev-vdW-DF2": 0.34}, "on the two limits": "They are lower bounds, since a guest's own compounds with the host's elements may form first, which can raise them by several eV.", "Sn-rich, with N from N₂ gas and H from H₂ gas": {"HSE06": -0.23, "r²SCAN+rVV10": -0.44, "rev-vdW-DF2": -0.21}, "S-rich, with N from N₂ gas and H from H₂ gas": {"HSE06": 0.45, "r²SCAN+rVV10": 0.25, "rev-vdW-DF2": 0.34}}, "charge_with_the_Fermi_level_at_mid_gap": {"HSE06": "0", "screened hybrid": "0", "r²SCAN+rVV10": "0", "rev-vdW-DF2": "0"}, "charges_stable_within_the_gap": {"HSE06": [0], "screened hybrid": [0]}, "charge_transition_levels": [{"transition": "(+2/0)", "from_the_vacuum_eV": {"HSE06": -7.37, "screened hybrid": -7.52, "r²SCAN+rVV10": -7.49, "rev-vdW-DF2": -7.37, "r²SCAN+rVV10 with spin–orbit coupling": -7.49}, "above_the_valence_band_eV": {"HSE06": 0.08, "screened hybrid": 0.51, "r²SCAN+rVV10": -0.38, "rev-vdW-DF2": -0.43, "r²SCAN+rVV10 with spin–orbit coupling": -0.38}, "below_the_conduction_band_eV": {"HSE06": 2.45, "screened hybrid": 3.08, "r²SCAN+rVV10": 2.33, "rev-vdW-DF2": 1.91, "r²SCAN+rVV10 with spin–orbit coupling": 2.33}, "notes_on_the_results": {"caution": ["In HSE06 and the screened hybrid the perfect sheet's own level for trapped holes is deeper than this one or within 0.2 eV of it, so in this step the defect holds them little better, if at all."]}}], "agreement_of_the_methods": "HSE06, r²SCAN+rVV10 and rev-vdW-DF2 agree on the sign of the formation energy from the elements, and span 0.20 eV, or 44% of the largest. HSE06, screened hybrid, r²SCAN+rVV10 and rev-vdW-DF2 agree on its charge at mid-gap. From the vacuum, the 4 functionals' (+2/0) levels span 0.15 eV, or 6% of HSE06's gap.", "states": [{"charge": 2, "method": "HSE06", "net_spin_μB": 0, "structure": "One N lies 0.63 Å inwards and 0.06 Å sideways from a site of S, with 1 H at 1.02 Å and 3 Sn at 2.18 and 2.23 (×2) Å. One H lies 0.38 Å outwards and 0.21 Å sideways from a site of S, with 1 N at 1.02 Å. Of the host's atoms, these have drawn together: S–S from 3.66 to 2.13 Å. Of the host's atoms, these have drawn apart: S–Sn from 2.56 to 3.80 Å and S–Sn from 2.56 to 3.81 Å. The sheet bends by 0.2 Å across the cell.", "Bader_charges_e": ["N -1.41", "H +0.40"], "one_electron_levels_in_the_gap_eV": {"HSE06": [], "r²SCAN+rVV10 with spin–orbit coupling": []}, "charge_correction_eV": 2.39, "nearest_atoms": ["N 0.00 -0.08 0.75", "H 0.00 0.08 1.76", "Sn 0.00 -2.17 0.15", "Sn 1.68 0.99 -0.26", "Sn -1.68 0.99 -0.26", "S 1.06 -1.00 -1.95", "S -1.07 -1.00 -1.95", "S 0.00 2.23 -1.69", "S -1.79 2.97 1.32", "S 1.79 2.97 1.32", "S 3.44 -0.13 1.23", "S -3.44 -0.13 1.23", "S -1.82 -3.19 1.53", "S 1.82 -3.19 1.53"]}, {"charge": 0, "method": "HSE06", "net_spin_μB": 0, "structure": "One N lies 0.61 Å inwards from a site of S, with 1 H at 1.02 Å and 3 Sn at 2.21 Å. One H lies 0.41 Å outwards from a site of S, with 1 N at 1.02 Å.", "Bader_charges_e": ["N -1.41", "H +0.39"], "one_electron_levels_in_the_gap_eV": {"HSE06": [], "r²SCAN+rVV10 with spin–orbit coupling": []}, "nearest_atoms": ["N 0.00 0.00 0.75", "H 0.00 0.00 1.77", "Sn 0.00 -2.02 -0.13", "Sn -1.75 1.01 -0.13", "Sn 1.75 1.01 -0.14", "S 1.86 -1.08 -1.60", "S 0.00 2.15 -1.60", "S -1.86 -1.08 -1.60", "S -1.78 3.10 1.37", "S 1.79 -3.09 1.37", "S 3.57 -0.01 1.37", "S 1.78 3.10 1.37", "S -1.79 -3.09 1.37", "S -3.58 -0.01 1.37"]}], "lowest_neutral_shapes_of_the_search": [{"method": "r²SCAN+rVV10, roughly, in the small cell", "above_the_lowest_eV": 0.0, "net_spin_μB": 0, "structure": "One N lies 0.60 Å inwards from a site of S, with 1 H at 1.02 Å and 3 Sn at 2.22 Å. One H lies 0.42 Å outwards from a site of S, with 1 N at 1.02 Å."}, {"method": "r²SCAN+rVV10, roughly, in the small cell", "above_the_lowest_eV": 1.63, "net_spin_μB": 0, "structure": "One N lies 0.98 Å inwards from a site of S, with 1 H at 1.02 Å and 3 Sn at 2.21 Å. One H lies 2.00 Å inwards from a site of S, with 1 N at 1.02 Å."}, {"method": "r²SCAN+rVV10, roughly, in the small cell", "above_the_lowest_eV": 2.13, "net_spin_μB": 0, "structure": "One N lies 0.70 Å inwards from a site of S, with 3 Sn at 2.06, 2.10 and 2.15 Å. One H lies 0.56 Å beyond the sheet's outer plane of atoms, leaning from its nearest atom, with 1 S at 1.35 Å. Of the host's atoms, these have drawn apart: S–Sn from 2.57 to 3.46 Å."}, {"method": "r²SCAN+rVV10, roughly, in the small cell", "above_the_lowest_eV": 2.34, "net_spin_μB": 0, "structure": "One N lies 0.63 Å inwards from a site of S, with 3 Sn at 2.10 (×2) and 2.12 Å. One H lies 1.07 Å beyond the sheet's outer plane of atoms, leaning from its nearest atom, with 1 S at 1.35 Å. Of the host's atoms, these have drawn apart: S–Sn from 2.57 to 3.11 Å."}], "run_times": ["r²SCAN+rVV10 single point in our DFT code (36 atoms): 12 s on 4 vCPUs (AMD EPYC).", "r²SCAN+rVV10 rough relaxations of the search, up to eight in turn, in our DFT code, 15 runs (37 atoms): 82 to 738 s each on 4 vCPUs (AMD EPYC, Intel Xeon).", "relaxations with a learned potential, and not DFT (37 atoms): 7 s on one shared H100.", "relaxations with the learned potential PET-MAD, and not DFT (37 atoms): 118 s on 16 vCPUs (AMD EPYC).", "r²SCAN+rVV10 single point in our DFT code, 4 runs (108 to 109 atoms): 35 to 112 s each on 16 vCPUs (AMD EPYC, Intel Xeon).", "r²SCAN+rVV10 relaxation in our DFT code, 8 runs (109 atoms): 69 to 367 s each on 16 vCPUs (AMD EPYC, Intel Xeon).", "HSE06 single point in our DFT code (108 atoms): 15 s on one H200.", "HSE06 relaxation in our DFT code, 5 runs (109 atoms): 186 to 1,155 s each on 16 vCPUs (AMD EPYC, Intel Xeon).", "HSE06 relaxation in our DFT code (109 atoms): 12 s on one H200.", "HSE06 relaxation in our DFT code (109 atoms): 27 s on one H100.", "HSE06 search for a lower electronic state in our DFT code, 2 runs (109 atoms): 2,514 to 3,544 s each on 16 vCPUs (AMD EPYC).", "r²SCAN+rVV10 search for a lower electronic state in our DFT code, 2 runs (109 atoms): 188 to 193 s each on 16 vCPUs (AMD EPYC, Intel Xeon).", "screened hybrid single point in our DFT code (108 atoms): 28 s on one H200.", "screened hybrid single point with a search for a lower electronic state in our DFT code, 2 runs (109 atoms): 1,178 to 3,857 s each on 32 vCPUs (AMD EPYC, Intel Xeon).", "rev-vdW-DF2 single point in our DFT code (108 atoms): 37 s on 16 vCPUs (AMD EPYC).", "rev-vdW-DF2 relaxation with a search for a lower electronic state in our DFT code, 3 runs (109 atoms): 74 to 402 s each on 16 vCPUs (AMD EPYC, Intel Xeon).", "r²SCAN+rVV10 spin–orbit single point in our DFT code (108 atoms): 14 s on one H200.", "r²SCAN+rVV10 spin–orbit single point with a search for a lower electronic state in our DFT code (109 atoms): 136 s on 32 vCPUs (Intel Xeon).", "HSE06 search for a lower electronic state in our DFT code (109 atoms): 38 s on one H200.", "screened hybrid single point with a search for a lower electronic state in our DFT code (109 atoms): 44 s on one H200.", "r²SCAN+rVV10 spin–orbit single point with a search for a lower electronic state in our DFT code (109 atoms): 14 s on one H200."]}